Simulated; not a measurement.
{"formula": "Ag2CuAlO4", "space_group": "P2/m", "property": "effective masses", "method": {"name": "r²SCAN without spin–orbit coupling or phonons, as the bare bands' conductivity masses, averaged over each edge's carriers at 300 K", "program": "The DFT code and BoltzTraP2 26.3.1", "known_error": "We have no test on magnets, whose masses depend strongly on the functional."}, "notes": ["A carrier's mass is the harmonic mean over directions.", "The distance to the next band is the least at one k-point, among the states within 0.1 eV of the edge.", "The moments are held in their order, which a real crystal may have lost at 300 K. Another order, even of nearly the same energy, can halve or double a heavy mass.", "The remaining notes are on the crystal's structure and ground state.", "r²SCAN can choose the wrong magnetic order, or give one to a crystal that really has none."], "caution": "Some of these results are doubtful; see the notes after them.", "structure": {"cell": {"a": 5.064, "b": 2.917, "c": 6.367, "beta": 105.37}, "sites": [["Ag", "1a", 0, 0, 0], ["Ag", "1e", 0.5, 0.5, 0], ["Cu", "1f", 0, 0.5, 0.5], ["Al", "1g", 0.5, 0, 0.5], ["O", "2m", 0.1261, 0, 0.3392], ["O", "2n", 0.3985, 0.5, 0.6597]], "relaxed_in": "r²SCAN", "starting_structure": "a calculated one, made by putting other elements into a structure from the Materials Project or the Crystallography Open Database and relaxing it with the learned potential PET-OMat"}, "values": {"electron_mass_mₑ": 1.1, "electron_masses_by_direction_mₑ": {"at 5° from the normal to the bc plane": 0.59, "along b": 1.4, "at 5° from c": 3.5}, "electron_density_of_states_mass_mₑ": 1.4, "effective_density_of_conduction_states_at_300_K_per_cm3": 4.1e+19, "distance_to_the_next_conduction_band_of_its_spin_eV": 0.67, "hole_mass_mₑ": 1.4, "hole_masses_by_direction_mₑ": {"along b": 0.96, "at 10° from c": 1.1, "at 10° from the normal to the bc plane": 7.7}, "hole_density_of_states_mass_mₑ": 2.5, "effective_density_of_valence_states_at_300_K_per_cm3": 9.8e+19, "distance_to_the_next_valence_band_of_its_spin_eV": 0.0}, "ground_state": {"method": "r²SCAN", "program": "dft", "energy_above_hull_meV_per_atom": 0, "magnetic_order": "antiferromagnetic"}, "notes_on_the_results": {"notes": ["The gap of these bands, 0.53 eV, is well under HSE06's, 1.41, but HSE06 can overstate the gaps of such compounds, so either may be the nearer.", "The real crystal may be a metal, without these band edges.", "The magnetic cell is twice as large as the crystal's primitive cell. That folds the bands, so the next band can be the same one, brought from another wavevector.", "The remaining notes are on the crystal's structure and ground state.", "Without a U, the gap in r²SCAN of a compound with moments on an open d shell can be several times too narrow."]}, "run_times": {"this_property": ["r²SCAN single point with band energies, 5 runs (16 atoms, 480 k-points, spin-polarised): from 29 s (bands at 95 k-points) to 53 s (bands at 320 k-points) on 16 vCPUs (AMD EPYC), summing to 3.5 min.", "BoltzTraP2, band interpolation and Boltzmann transport (16 atoms, 10 bands, 603 irreducible k-points): 14 s on 4 vCPUs (AMD EPYC).", "Together these used 57 vCPU-minutes."]}}